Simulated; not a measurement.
{"film": "amorphous In–Ga–Zn oxide (In:Ga:Zn = 2:1:3)", "defect": "an oxygen vacancy", "method": "Plane-wave PAW DFT in VASP 6.6.1, with the potentials In_d, Ga_d_GW, Zn, O and H, at 450 eV, in a periodic amorphous cell of about 72 metal atoms, made self-consistent at the one k-point (¼, ¼, ¼). Each run begins with a rough one in PBEsol, which in a charged cell gives a BRMIX warning, as it starts from neutral atoms. Every run is a single point at a structure that r²SCAN relaxed in our DFT code, in a cell that a learned potential had quenched. A defect's structure is a minimum from a search about one site. It needn't be the lowest there, nor its charge the stable one. The cell has one defect for about 100 O, and a uniform background cancels any charge. Its O are matched to the perfect film's by the least movement, which also names any vacant site, and a distance from the defect is from the nearest of that site and its H. The O K edge is the absorption of X-rays by one O's 1s electron, in the dipole approximation, as the mean of three polarisations. The cell is made self-consistent, without spin, with a whole 1s electron or half of one taken from that O and from the cell, in the meta-GGA r²SCAN or LAK. With that density held, the empty levels are found at four special k-points. A line's energy is its level, plus the cost in total energy of the whole hole in the same functional, plus one constant for each method, which puts crystalline ZnO's highest peak at 537.6 eV, the median of seven published spectra, which span 1.1 eV. Lines are Gaussians, 1 eV wide at half height, and there are no vibrations or excitations of a second electron. Everything is for 528 to 548 eV. The edge is where the cross-section first reaches 0.25 Mb, the mean energy is weighted by it, and a peak is a maximum that stands out by 3% of the highest. An initial-state shift is the depth of r²SCAN's 1s level with no hole, less the mean in the perfect cell. For that, the levels of the half of the atoms that lie furthest from the defect are aligned with the perfect cell's. The O is the hydroxyl's, or at a vacancy the one within 4 Å whose level the vacancy changes most, up or down. It's compared with the O at the same site of the perfect film. A film's spectrum would be the mean over all its O. In, Ga and Zn count as bonded to O within 2.65, 2.35 and 2.5 Å, and to H within 2.45, 2.2 and 2.25, and H to O within 1.3.", "film's_making": "The film is modelled by 7 cubic, periodic and stoichiometric cells of 162 atoms, with no surface and no hydrogen of their own. A learned potential cooled each from a melt, at 10 K/ps from 1,900 to 700 K, at no pressure. 3 more of this film's cells were dropped for beginning to crystallise. r²SCAN relaxed the cells to zero pressure, though a cube keeps a shear stress of about 1 GPa, and aged them: it put a vacancy (neutral, and +2) or a proton at each O, or a hydride beside each metal atom, relaxed, undid that and relaxed again, and kept any form that was over 0.04 eV lower with no O–O or metal–metal bond. A wider search can still find lower ones. A sputtered or ALD film isn't made so, and its structure may differ.", "known_errors": "At three sites in r²SCAN with a whole hole, a 3×3×3 mesh in place of the four k-points changed the cross-section by 1% on average, and moved the edge and peaks by at most 0.1 eV, though a faint peak can come or go. No larger cell was tried, and no second code has repeated a spectrum.", "lab_check": "Six measured peaks of crystalline β-Ga₂O₃, In₂O₃ and Mg(OH)₂ were compared with our nearest ones. On the scale that we had fixed beforehand, from the highest peaks of ZnO and MgO, r²SCAN's with a whole hole were 1.0 eV off on average, or 30% of the peaks' spacing, which misses our bar of 15%. That matched different peaks of MgO, so after seeing the spectra we set the scale here on ZnO alone. On it the miss is 0.5 eV (15%) with a whole hole in either functional, which is no fresh test. Half a hole does as well on the oxides, but gives no separate first peak in the hydroxide. The heights weren't checked, and we found no measured spectrum of a film like these or of a defect.", "series": "O K edges: oxygen vacancies in amorphous In–Ga–Zn oxide (In:Ga:Zn = 2:1:3)", "cell": {"name": "cell 6, site 136", "atoms_with_no_defect": "In24 Ga12 Zn36 O90", "side_Å": 12.56, "film's_density_g/cm³": 6.06}, "charge": "0", "metals_about_the_vacant_site_in_the_perfect_film": "InZn3", "atoms_within_4_Å_of_the_defect_or_described_below,_by_their_numbers_in_this_cell,_xyz_in_Å": "the vacant site: 0.00 0.00 0.00; In 14: 1.01 0.08 1.02; Zn 64: -1.10 1.60 -0.06; Zn 48: -0.89 -1.81 -0.25; Zn 67: 0.47 0.22 -2.10; O 132: -0.91 -1.22 -2.24; O 154: 0.29 1.62 2.45; O 83: 2.31 -0.65 -1.78; O 107: 2.01 -1.82 1.26; O 127: 2.86 1.11 0.73; O 155: -2.68 1.37 0.94; Zn 37: 2.08 -2.30 -0.63; O 82: 1.40 1.98 -2.09; O 109: -1.63 1.95 -1.95; O 143: -0.12 -0.98 3.05; O 148: 0.40 -3.19 -0.92; O 144: -0.52 3.51 0.26; O 90: -2.94 -2.03 -0.19; O 96: -1.09 -3.21 1.31; Zn 45: -3.62 -0.32 0.66; In 22: 3.26 1.36 -1.28; Ga 33: -0.43 0.65 3.87; Zn 59: -0.37 3.50 -1.80; In 0: -1.99 0.39 -3.44", "O": "atom 127", "is": "the most changed O within 4 Å", "neighbours_(and_how_many_O_each_metal_has)": "Zn at 1.91 Å (4 O), In at 2.06 Å (5 O), In at 2.14 Å (4 O)", "from_the_defect_Å": 3.15, "in_the_perfect_film": "Zn at 1.97 Å (4 O), In at 2.10 Å (5 O), In at 2.13 Å (6 O), Zn at 2.19 Å (5 O)", "moved_from_there_Å": 0.33, "initial-state_shift_in_r²SCAN_eV": -0.21, "of_which_the_change_from_the_perfect_film_eV": -0.56, "absorption_in_the_perfect_film": {"cross-section_in_Mb_at_every_0.5_eV_from_528_eV": {"r²SCAN, whole hole": "0.00 0.00 0.00 0.00 0.00 0.01 0.03 0.10 0.24 0.49 0.82 1.02 1.13 1.15 1.11 0.88 0.73 0.72 0.71 0.74 0.71 0.65 0.57 0.47 0.42 0.41 0.41 0.37 0.31 0.28 0.28 0.29 0.33 0.36 0.39 0.39 0.36 0.37 0.38 0.37 0.35", "r²SCAN, half a hole": "0.00 0.00 0.00 0.00 0.00 0.02 0.06 0.14 0.27 0.48 0.71 0.91 1.06 1.23 1.25 1.05 0.96 0.95 0.98 0.96 0.89 0.83 0.71 0.60 0.58 0.58 0.53 0.44 0.38 0.37 0.35 0.35 0.39 0.43 0.44 0.41 0.41 0.42 0.41 0.38 0.37", "LAK, whole hole": "0.00 0.00 0.00 0.00 0.00 0.01 0.04 0.12 0.26 0.52 0.85 1.05 1.15 1.15 1.06 0.83 0.70 0.68 0.67 0.70 0.68 0.62 0.53 0.44 0.39 0.39 0.39 0.36 0.30 0.27 0.27 0.29 0.33 0.36 0.38 0.38 0.35 0.36 0.37 0.36 0.34"}, "peaks_in_eV_(and_Mb)": {"r²SCAN, whole hole": "534.5 (1.15), 545.2 (0.39)", "r²SCAN, half a hole": "534.8 (1.28), 537.1 (0.99), 544.8 (0.45)", "LAK, whole hole": "534.1 (1.16), 537.6 (0.71), 545.2 (0.38)"}, "edge_eV": {"r²SCAN, whole hole": 532.01, "r²SCAN, half a hole": 531.93, "LAK, whole hole": 531.96}, "mean_energy_eV": {"r²SCAN, whole hole": 538.26, "r²SCAN, half a hole": 538.42, "LAK, whole hole": 538.2}}, "absorption_with_the_defect": {"cross-section_in_Mb_at_every_0.5_eV_from_528_eV": {"r²SCAN, whole hole": "0.00 0.00 0.00 0.00 0.01 0.06 0.16 0.30 0.51 0.74 0.90 0.86 0.83 0.81 0.66 0.61 0.70 0.76 0.76 0.73 0.69 0.62 0.51 0.43 0.43 0.48 0.46 0.42 0.38 0.36 0.36 0.40 0.45 0.46 0.41 0.34 0.33 0.33 0.31 0.28 0.27", "r²SCAN, half a hole": "0.00 0.00 0.00 0.01 0.04 0.10 0.21 0.37 0.56 0.79 0.88 0.83 0.89 0.87 0.74 0.78 0.87 0.91 0.88 0.87 0.88 0.79 0.63 0.57 0.60 0.61 0.56 0.51 0.47 0.42 0.44 0.50 0.56 0.52 0.43 0.41 0.40 0.36 0.33 0.31 0.30", "LAK, whole hole": "0.00 0.00 0.00 0.00 0.02 0.08 0.18 0.32 0.53 0.77 0.90 0.85 0.82 0.77 0.63 0.60 0.67 0.72 0.73 0.71 0.67 0.59 0.49 0.41 0.42 0.46 0.44 0.40 0.37 0.35 0.35 0.40 0.44 0.44 0.40 0.33 0.32 0.32 0.30 0.28 0.27"}, "peaks_in_eV_(and_Mb)": {"r²SCAN, whole hole": "533.1 (0.90), 536.7 (0.76), 540.6 (0.48), 544.4 (0.46)", "r²SCAN, half a hole": "532.9 (0.88), 534.2 (0.90), 536.5 (0.91), 540.3 (0.61), 544.1 (0.56)", "LAK, whole hole": "533.0 (0.90), 536.9 (0.73), 540.5 (0.46), 544.3 (0.45)"}, "edge_eV": {"r²SCAN, whole hole": 531.34, "r²SCAN, half a hole": 531.14, "LAK, whole hole": 531.29}, "mean_energy_eV": {"r²SCAN, whole hole": 538.26, "r²SCAN, half a hole": 538.34, "LAK, whole hole": 538.19}}, "change_from_the_perfect_film_eV": {"edge": {"r²SCAN, whole hole": -0.67, "r²SCAN, half a hole": -0.8, "LAK, whole hole": -0.68}, "mean energy": {"r²SCAN, whole hole": 0.0, "r²SCAN, half a hole": -0.08, "LAK, whole hole": 0.0}}, "run_times": ["r²SCAN ground state, with core levels and field gradients, in VASP, 2 runs (161 to 162 atoms): 612 to 625 s each on 16 vCPUs (Intel Xeon).", "r²SCAN single point with a core hole, and its absorption at that density, in VASP, 2 runs (161 to 162 atoms): 2,472 to 2,545 s each on 16 vCPUs (AMD EPYC).", "r²SCAN single point with half a core hole, and its absorption at that density, in VASP, 2 runs (161 to 162 atoms): 2,405 to 2,619 s each on 16 vCPUs (AMD EPYC).", "LAK single point with a core hole, and its absorption at that density, in VASP, 2 runs (161 to 162 atoms): 1,460 to 2,241 s each on 16 vCPUs (Intel Xeon).", "LAK ground state, with core levels and field gradients, in VASP, 2 runs (161 to 162 atoms): 703 to 784 s each on 16 vCPUs (AMD EPYC)."]}